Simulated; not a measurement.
{"formula": "Tl3Cu3V2S8", "space_group": "C2", "property": "spin–orbit splittings at the band edges", "method": {"name": "r²SCAN with spin–orbit coupling", "program": "dft", "known_error": "In our tests on 11 semiconductors with no atom heavier than tellurium, r²SCAN's split-off energies were typically 5% under the measured ones (in Carrier and Wei, arXiv:cond-mat/0403409), while its gaps are usually too narrow, and its spin splittings have had only one test against measurement (Sakano et al., arXiv:1205.3005)."}, "notes": ["The bands, and so the gap, were made self-consistent with spin–orbit coupling, with no atom moved.", "Coordinates of k are in the reciprocal axes of the conventional cell.", "The remaining notes are on the crystal's structure and ground state.", "r²SCAN puts Cu's and Ag's filled d levels too high, so such a compound's gap is typically 0.6 to 1.1 eV too narrow, and can close."], "values": {"r²SCAN_gap_without_the_coupling_eV": 1.22, "r²SCAN_gap_with_the_coupling_eV": 1.17, "valence_top_at": "near k = (0.47, 0.5, 0.01)", "conduction_bottom_at": "near k = (0.92, 0, −0.21)", "valence_spin_splitting_meV": 1, "valence_spin_splitting_coefficient_α_eV_Å": "under 0.05", "conduction_spin_splitting_meV": 60, "conduction_spin_splitting_coefficient_α_eV_Å": 0.29}, "structure": {"cell": {"a": 19.257, "b": 5.365, "c": 7.322, "beta": 96.93}, "sites": [["Tl", "2a", 0, 0, 0], ["Tl", "4c", 0.1849, 0.5229, 0.2123], ["Cu", "2b", 0, 0.7641, 0.5], ["Cu", "4c", 0.1265, 0.2615, 0.6808], ["V", "4c", 0.1289, 0.7613, 0.6874], ["S", "4c", 0.0409, 0.5321, 0.7526], ["S", "4c", 0.0961, 0.9881, 0.4436], ["S", "4c", 0.1629, 0.0015, 0.9195], ["S", "4c", 0.2145, 0.5273, 0.6327]], "relaxed_in": "r²SCAN", "starting_structure": "a guess, made by putting other elements into another crystal's structure, and relaxing or resizing it with learned potentials"}, "ground_state": {"method": "r²SCAN", "program": "dft", "energy_above_hull_meV_per_atom": 0, "magnetic_order": "none"}, "notes_on_the_results": {"notes": ["Without the coupling, neither edge is a threefold level that lies clear of the other bands, so no split-off energy is given.", "Spins at the valence edge: the band's two branches lie within 1 meV of each other. Near the zone-boundary point k = (0.5, 0.5, 0) they have no splitting that is linear in k, or one with a coefficient under 0.05 eV Å. The fit gives about 0.032, which is too small to be resolved here.", "Spins at the conduction edge: the band's two branches lie 60 meV apart. The edge lies 0.185 Å⁻¹ from the zone-boundary point k = (1, 0, 0), where time reversal makes them meet, and 30 meV lower than the band there. Near that point they part by 2αk, with a linear coefficient α of 0.29 eV Å along [1 0 −3], 0.08 roughly along [1 0 2], and next to nothing at right angles to both. The edge's offset is partly in a direction with less splitting, and parts the levels only as 0.117 Å⁻¹ would at the largest α. The spins keep mostly to one axis, roughly along [0 0 1]. Their component along it makes up 97% of their squared length, with each direction of k weighted by its splitting squared. But the spin–orbit field that splits the branches keeps less to one axis than the spins do, since they follow it more fully along some axes than along others. The field's share, which is the largest α² over the sum of α² along α's three principal axes, is 93%, and counts as the overall share. Rashba's pattern makes up 21% of the spins' squared length, with the same weights."]}, "run_times": {"this_property": ["r²SCAN+SOC single point with band energies (16 atoms, 30 k-points, with a search for the band edges over many further k-points): 50 s on 16 vCPUs (AMD EPYC)."]}}